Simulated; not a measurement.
{"formula": "Li4TaNb3O12", "space_group": "R3", "property": "lattice thermal conductivity", "of": {"temperature_K": 300}, "method": {"name": "the phonons' Boltzmann equation with three-phonon, four-phonon and isotope scattering, and wave-like tunnelling between branches, on forces from r²SCAN", "program": "The DFT code, phono3py 4.13 and FourPhonon 1.3, with our own scripts for the force constants", "known_error": "In our test of r²SCAN near 300 K on 44 crystals that are bonded in three dimensions, it lay typically 13% above single crystals' measured values and 50% above polycrystals', and one in ten was off by a factor of 2."}, "notes": ["The conductivity is the ordered model's. Scattering by disorder is left out, so the disordered alloy's may be several times lower, above all where it mixes unlike masses.", "The conductivity is a mean over directions, for the perfect lattice as it is at 0 K, whether or not that survives to this temperature.", "The force constants were fitted to the forces in 92 randomly displaced supercells, with Born charges found by perturbation theory with r²SCAN.", "The strongest bonds set the cubic forces' share, which says little of a loosely held atom.", "The carriers' medians are weighted by the heat that each mode carries, and that of the free path needn't be the product of the other two. These medians follow whichever modes still carry the heat, so more scattering can raise them.", "Branches are counted from the lowest at each wavevector.", "The phonons' mesh has 441 wavevectors, and a listed mode's share of the heat is that of all its equivalent wavevectors together. The modes nearest Γ also stand for the longer waves that the mesh misses, so their shares, and those of the lowest frequencies, depend on the mesh.", "Tunnelling between branches is in the conductivity, and is left out of the shares of the heat and of the medians. Tunnelling isn't calculated again for any figure in grains, with one isotope or without four-phonon scattering.", "The grains' walls are taken to scatter every phonon.", "Wavevectors q are in the reciprocal axes of the conventional cell.", "The values leave out spin–orbit coupling.", "The remaining notes are on the crystal's structure and ground state.", "In a wide-gap oxide of Ti, V, Nb, Ta, Mo or W, the gap in r²SCAN is typically 0 to 15% below the measured edge of absorption, by our tests."], "values": {"conductivity_W_per_m_K": 3.7, "conductivity_by_axis_W_per_m_K": {"a": 3.6, "b": 3.6, "c": 3.9}, "isotopically_pure_conductivity_W_per_m_K": 3.7, "conductivity_in_100_nm_grains_W_per_m_K": 3.0, "lattice_thermal_diffusivity_mm2_per_s": 1.2, "isochoric_heat_capacity_MJ_per_m3_K": 2.97, "heat_carriers": {"median_free_path_nm": 21, "median_speed_km_per_s": 3.5, "median_lifetime_ps": 5.1, "percent_of_heat_capacity_that_carries_half_the_heat": 0.63}, "frequency_below_which_heat_is_carried_cm-1": {"50%": 78, "90%": 190}, "percent_of_heat_by_frequency_cm-1": {"0 to 50": 29, "50 to 100": 42, "100 to 150": 16, "150 to 200": 4, "200 to 250": 1, "250 to 300": 1, "300 to 350": 1, "350 to 400": 1, "over 400": 4}, "percent_of_heat_by_branch": {"1": 20, "2": 28, "3": 24, "4": 5, "5": 7, "6": 3, "7 to 60": 13}, "modes_that_carry_the_most_heat": [{"branch": 2, "at": "q = (0, 1/7, 1/3)", "equivalent_wavevectors": 6, "frequency_cm-1": 49, "speed_km_per_s": 4.3, "lifetime_ps": 14, "percent_of_heat": 4.4}, {"branch": 3, "at": "q = (1/7, 0, 0)", "equivalent_wavevectors": 6, "frequency_cm-1": 69, "speed_km_per_s": 6.1, "lifetime_ps": 6.2, "percent_of_heat": 4.4}, {"branch": 2, "at": "q = (1/7, 0, 0)", "equivalent_wavevectors": 6, "frequency_cm-1": 46, "speed_km_per_s": 4.3, "lifetime_ps": 12, "percent_of_heat": 4.2}, {"branch": 3, "at": "q = (0, 0, 1/3)", "equivalent_wavevectors": 2, "frequency_cm-1": 27, "speed_km_per_s": 6.7, "lifetime_ps": 50, "percent_of_heat": 4.1}, {"branch": 3, "at": "q = (1/7, 0, 1/3)", "equivalent_wavevectors": 6, "frequency_cm-1": 78, "speed_km_per_s": 6.2, "lifetime_ps": 6.2, "percent_of_heat": 3.9}, {"branch": 3, "at": "q = (0, 1/7, 1/3)", "equivalent_wavevectors": 6, "frequency_cm-1": 71, "speed_km_per_s": 5.5, "lifetime_ps": 5.2, "percent_of_heat": 2.6}, {"branch": 1, "at": "q = (1/7, 0, 1/3)", "equivalent_wavevectors": 6, "frequency_cm-1": 43, "speed_km_per_s": 3.5, "lifetime_ps": 13, "percent_of_heat": 2.5}, {"branch": 1, "at": "q = (1/7, 0, 0)", "equivalent_wavevectors": 6, "frequency_cm-1": 39, "speed_km_per_s": 3.5, "lifetime_ps": 10, "percent_of_heat": 2.4}], "heat_capacity_weighted_anharmonic_linewidth_percent_of_frequency": 2.9, "cubic_forces_at_classical_thermal_displacements_percent_of_harmonic": 16, "four_phonon_percent_of_heat_carrying_phonons_scattering": 6, "tunnelling_percent_of_conductivity": 17}, "structure": {"cell": {"a": 5.137, "c": 27.725}, "sites": [["Li", "3a", 0, 0, 0], ["Li", "3a", 0, 0, 0.248], ["Li", "3a", 0, 0, 0.4984], ["Li", "3a", 0, 0, 0.7486], ["Ta", "3a", 0, 0, 0.3573], ["Nb", "3a", 0, 0, 0.1076], ["Nb", "3a", 0, 0, 0.6077], ["Nb", "3a", 0, 0, 0.8577], ["O", "9b", 0.0099, 0.3783, 0.4732], ["O", "9b", 0.0105, 0.6318, 0.723], ["O", "9b", 0.0101, 0.6316, 0.2232], ["O", "9b", 0.0108, 0.3799, 0.9732]], "relaxed_in": "r²SCAN", "starting_structure": "an ordered model of a disordered alloy, made by putting other elements into a structure from the Materials Project or the Crystallography Open Database and relaxing it with the learned potential PET-OMat"}, "ground_state": {"method": "r²SCAN", "program": "dft", "energy_above_hull_meV_per_atom": 1, "magnetic_order": "none"}, "notes_on_the_results": {"notes": ["The conductivity would be 6% higher without four-phonon scattering, and unchanged in the relaxation-time approximation.", "Our own correction for the longest sound waves, which phono3py's mesh samples poorly, gives 9% of the conductivity.", "A separate calculation of its harmonic spectrum, by frozen waves, found no imaginary mode at its own wavevectors."]}, "run_times": {"this_property": ["Drawing of randomly displaced supercells: 2 s on 4 vCPUs (AMD EPYC).", "r²SCAN single point, 88 runs: from 7 s (60 atoms, 2×2×2 k-mesh) to 29 s (80 atoms, 2×2×2 k-mesh) on 16 vCPUs, summing to 18 min.", "r²SCAN single point, 8 runs: from 18 s (60 atoms, 6 k-points) to 24 s (80 atoms, 3 k-points) on 4 vCPUs (AMD EPYC), summing to 3.0 min.", "r²SCAN DFPT permittivity and Born charges with their ground state (20 atoms, 49 k-points, 49-point k-mesh for the density and further k-points of its own for the field's response): 18 s on 16 vCPUs (AMD EPYC).", "phono3py and FourPhonon, phonon Boltzmann transport with three-phonon scattering and randomly sampled four-phonon processes, after a fit of force constants to given forces (20 atoms, 441 three-phonon q-points): 9.5 min on 16 vCPUs (Intel Xeon).", "Together these used 7.6 vCPU-hours."]}}